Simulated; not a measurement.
{"formula": "Cs2Rh2NpS6", "space_group": "C2/m", "property": "magnetic ordering temperature, exchange couplings and magnons", "method": {"name": "r²SCAN+rVV10 fit to collinear orders' energies, with a classical Monte Carlo", "program": "The DFT code and UppASD 6.0.2", "known_error": "Our tests had too few crystals with such spins to give its error."}, "notes": ["These values belong to the calculated collinear order, which may well not be the real one, and another order would have others.", "The couplings are from the energies of collinear orders, with the relaxed crystal held. 10 runs were made, in cells of up to 22 atoms. The k-meshes have 20 to 24 points.", "The Curie–Weiss temperature is much rougher than an ordering temperature, and can have the wrong sign where couplings compete.", "With the same couplings, quantum spins S would have mean-field and Curie–Weiss temperatures (S + 1)/S times as large as these classical ones.", "The remaining notes are on the crystal's structure and ground state.", "A partly filled 5f shell has several states in r²SCAN, and a calculation can end in one that is up to 0.1 eV per atom above the lowest, with another gap and another ranking of the magnetic orders.", "The ground state's moments on neptunium are the spins alone, without the orbital moments that spin–orbit coupling brings. The real moments on neptunium, and their order, may be quite different, or they may vanish.", "r²SCAN puts the filled 5f levels of neptunium too high and the empty ones too low, so the real gap may be much wider than r²SCAN's.", "With spin–orbit coupling a gap in r²SCAN+rVV10 is usually too narrow, so it needn't be nearer the real one than the gap without.", "r²SCAN+rVV10 can choose the wrong magnetic order, or give one to a crystal that really has none."], "caution": "Some of these results are doubtful; see the notes after them.", "values": {"neel_temperature_K": null}, "structure": {"cell": {"a": 6.175, "b": 10.866, "c": 8.413, "beta": 102.5}, "sites": [["Cs", "4g", 0, 0.1626, 0], ["Rh", "4h", 0, 0.3341, 0.5], ["Np", "2c", 0, 0, 0.5], ["S", "4i", 0.3209, 0, 0.3278], ["S", "8j", 0.2325, 0.1831, 0.6679]], "relaxed_in": "r²SCAN+rVV10", "starting_structure": "a calculated one from the Alexandria database"}, "ground_state": {"method": "r²SCAN+rVV10", "program": "dft", "energy_above_hull_meV_per_atom": 11, "magnetic_order": "antiferromagnetic"}, "notes_on_the_results": {"notes": ["Because of the f moments of Np, none of the figures below is given as a value.", "They are fitted to E = −Σ J e·e over pairs of unit vectors, so a positive J favours parallel spins. There are 4 couplings, out to 9.3 Å, which take in those of longer bonds. Of the couplings, 2 are too small to tell from none, and taken as none. The fit misses the energies by 0.04 meV per spin, where those energies span 5.2 meV per spin. The spins are Np 3.0 μB, by the orders' net moments. Spin–orbit coupling is left out, and the functional describes the f moments of Np badly, so what follows may be far from the truth. One of the orders lies 1.4 meV per spin below the calculated order.", "The chief couplings in meV, each with the first atom's number of such neighbours and how their spins lie: Np–Np −1.64 (2 at 6.17 Å, parallel), −0.94 (4 at 6.25 Å, opposed).", "All of one atom's couplings add up to: Np +0.50 meV. In such a sum each counts as positive where it favours this order. In the model, parallel spins lie 3.8 meV per spin above this order, with the structure held.", "Cooled in UppASD, the model ends in a spiral or canted state, 1.7 meV per spin below this order. That gain is 87.0% of the cooled state's energy. In that state the Np–Np pairs at 6.17 Å that are parallel in this order have a mean cosine of −0.81, and the Np–Np pairs at 6.25 Å that are opposed in this order have a mean cosine of −0.31.", "In a classical Monte Carlo (UppASD) the cooled state orders at 3.7 K, against 15 K in mean field. That state isn't the collinear order that was calculated. In one direction its order has next to no stiffness, since its layers or chains are hardly coupled or since couplings cancel, and a lone layer or chain of such spins never quite orders. So the Monte Carlo's figure is only an estimate: the temperature at which the order spreads across the finite sample that was simulated, or across one of its layers. Whether and where the real crystal orders would depend on its anisotropy and on quantum fluctuations, which are left out. The Curie–Weiss temperature is −27 K for these classical spins."]}, "run_times": {"this_property": ["r²SCAN+rVV10 single point, 10 runs (22 atoms, spin-polarised): from 37 s (24 k-points) to 4.9 min (20 k-points) on 16 vCPUs, summing to 22 min.", "UppASD, classical Heisenberg Monte Carlo temperature scan with the model's ground state (2 spins and 6 couplings per cell, supercells of some thousands of spins): 41 s on 16 vCPUs (Intel Xeon).", "Together these used 6.1 vCPU-hours."]}}